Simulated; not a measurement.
{"formula": "YZr5O12", "space_group": "P1", "property": "Bader charges", "method": {"name": "r²SCAN, with Bader's analysis of the density", "program": "our DFT code", "known_error": "In our tests on over 100 crystals, our DFT code's and VASP's mean charges of an element differed by 0.01 e in the median, and by about 0.3 e at most, in perchlorates, where our DFT code's match a calculation with all the electrons."}, "notes": ["Sites are numbered by element in the order of the structure's list, and are given only where an element's atoms differ by 0.05 e or more.", "A Bader charge is not an oxidation state: in a salt it's usually smaller, and in an alloy it also counts how the atoms share the space.", "Our own script averages the atoms' charges, and gives any maximum of the density on a bond between two like atoms of a non-metal or metalloid to those atoms.", "The remaining notes are on the crystal's structure and ground state.", "Where the moments lie on non-metals, the gap in r²SCAN can be far narrower than a hybrid functional's.", "r²SCAN can choose the wrong magnetic order, or give one to a crystal that really has none."], "structure": {"cell": {"a": 5.208, "b": 6.372, "c": 7.371, "alpha": 107.68, "beta": 90.59, "gamma": 113.01}, "sites": [["Y", "1a", 0, 0, 0], ["Zr", "1a", 0.0631, 0.0391, 0.5143], ["Zr", "1a", 0.346, 0.7063, 0.1787], ["Zr", "1a", 0.3553, 0.6761, 0.6393], ["Zr", "1a", 0.6889, 0.318, 0.839], ["Zr", "1a", 0.6961, 0.3375, 0.3588], ["O", "1a", 0.0029, 0.6427, 0.9738], ["O", "1a", 0.0753, 0.6946, 0.4027], ["O", "1a", 0.2668, 0.974, 0.7522], ["O", "1a", 0.2939, 0.0556, 0.2571], ["O", "1a", 0.3798, 0.399, 0.0015], ["O", "1a", 0.453, 0.3384, 0.6125], ["O", "1a", 0.5006, 0.5799, 0.3836], ["O", "1a", 0.532, 0.7352, 0.9198], ["O", "1a", 0.7491, 0.9858, 0.3006], ["O", "1a", 0.7742, 0.0038, 0.7105], ["O", "1a", 0.804, 0.2677, 0.0912], ["O", "1a", 0.9709, 0.3797, 0.5941]], "relaxed_in": "r²SCAN", "starting_structure": "a calculated one from the Alexandria database"}, "values": {"mean_charges_e": {"Y": 2.27, "Zr": 2.69, "O": -1.31}, "charges_of_unlike_sites_e": {"O1": -1.34, "O2": -1.38, "O3": -1.37, "O4": -1.38, "O5": -1.09, "O6": -1.36, "O7": -1.32, "O8": -1.07, "O9": -1.35, "O10": -1.37, "O11": -1.34, "O12": -1.36}, "mean_basin_volumes_Å3": {"Y": 11.9, "Zr": 10.0, "O": 12.5}}, "ground_state": {"method": "r²SCAN", "program": "our DFT code", "energy_above_hull_meV_per_atom": 87, "magnetic_order": "ferromagnetic"}, "notes_on_the_results": {"notes": ["The remaining notes are on the crystal's structure and ground state.", "The crystal's relaxation began in space group C2 with 18 atoms in the primitive cell, and didn't keep that symmetry."]}, "run_times": {"this_property": ["Our DFT code, r²SCAN single point with Bader charges (72 atoms, 64 k-points, spin-polarised): 9.3 min on 16 vCPUs (AMD EPYC)."]}}